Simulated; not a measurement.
{"formula": "BaAg6Sn6", "space_group": "Immm", "property": "electric field gradients and quadrupole couplings", "method": {"name": "r²SCAN", "program": "dft", "known_error": "In our tests on 74 crystals, 83 quadrupole couplings of various elements lay typically 10% from the measured ones, and within 25% four times in five, though small ones can be far off."}, "notes": ["Spin–orbit coupling is left out, which can move the gradients at and beside Sn. In our tests it moved some heavy elements' by next to nothing, and Bi's in Bi₂Se₃ by over half.", "The remaining notes are on the crystal's structure and ground state.", "r²SCAN puts grey tin, the reference for Sn, about 0.1 eV per atom too far below white tin, the metal (against the real difference in Mehl et al., arXiv:2010.07168). So a metal's formation energy can be about 0.1 eV too high for each Sn atom, as our fit to measured intermetallics also finds, with a wide scatter. That changes its energy above the hull only where elemental Sn is a competing phase."], "caution": "Some of these results are doubtful; see the notes after them.", "values": {"sites": null}, "structure": {"cell": {"a": 6.043, "b": 9.708, "c": 10.209}, "sites": [["Ba", "2a", 0, 0, 0], ["Ag", "4h", 0, 0.2608, 0.5], ["Ag", "8k", 0.25, 0.25, 0.25], ["Sn", "4g", 0, 0.3503, 0], ["Sn", "4i", 0, 0, 0.3461], ["Sn", "4j", 0.5, 0, 0.1814]], "relaxed_in": "r²SCAN", "starting_structure": "a calculated one from the Alexandria database"}, "ground_state": {"method": "r²SCAN", "program": "dft", "energy_above_hull_meV_per_atom": 83, "magnetic_order": "none"}, "notes_on_the_results": {"notes": ["The gradients are for atoms at rest. Vzz is the tensor's principal value of largest size, in 10²¹ V/m², and η its asymmetry. C_Q is the size of eQVzz/h, for ¹³⁷Ba, which has spin 3/2 and Q = +236 mb (Stone, IAEA, INDC(NDS)-0833, 2021). A site's number counts its element's sites in the structure's order. None is given as a value, since a gradient at Ba didn't settle.", "The gradient at Ba didn't settle, since its Vzz of about +0.77 changes by 0.21 on a coarser mesh of k-points.", "Vzz at other sites: Ag1 −1.47, Ag2 −1.54, Sn1 −12.9, Sn2 +13.4, Sn3 +10.9.", "At another element's site that isn't called unsure, a coarser mesh of k-points may change the gradient by up to a quarter, or by 0.04 × 10²¹ V/m² where it is small."]}, "run_times": {"this_property": ["r²SCAN single point with electric field gradients, 2 runs (13 atoms): 8 s (320 k-points) and 32 s (720 k-points) on 16 vCPUs."]}}